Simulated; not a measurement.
{"formula": "Ge3TeSe2", "space_group": "P3m1", "property": "spin–orbit splittings at the band edges", "method": {"name": "r²SCAN with spin–orbit coupling", "program": "dft", "known_error": "In our tests on 11 semiconductors with no atom heavier than tellurium, r²SCAN's split-off energies were typically 5% under the measured ones (in Carrier and Wei, arXiv:cond-mat/0403409), while its gaps are usually too narrow, and its spin splittings have had only one test against measurement (Sakano et al., arXiv:1205.3005)."}, "notes": ["The bands, and so the gap, were made self-consistent with spin–orbit coupling, with no atom moved.", "Coordinates of k are in the reciprocal axes of the conventional cell.", "The remaining notes are on the crystal's structure and ground state.", "Without spin–orbit coupling, a narrow gap in r²SCAN+rVV10 of a compound of Sb, Te, Hg or Tl can be too wide as well as too narrow.", "With spin–orbit coupling a gap in r²SCAN+rVV10 is usually too narrow, so it needn't be nearer the real one than the gap without."], "values": {"r²SCAN_gap_without_the_coupling_eV": 0.55, "r²SCAN_gap_with_the_coupling_eV": 0.43, "valence_top_at": "near k = (0, 0.07, 0.18)", "conduction_bottom_at": "near k = (0.48, 0.01, 0.48)", "valence_spin_splitting_meV": 180, "conduction_spin_splitting_meV": 35, "conduction_spin_splitting_coefficient_α_eV_Å": 0.79}, "structure": {"cell": {"a": 4.007, "c": 10.456}, "sites": [["Ge", "1a", 0, 0, 0], ["Ge", "1b", "1/3", "2/3", 0.323], ["Ge", "1c", "2/3", "1/3", 0.6801], ["Te", "1a", 0, 0, 0.4702], ["Se", "1b", "1/3", "2/3", 0.8038], ["Se", "1c", "2/3", "1/3", 0.1246]], "relaxed_in": "r²SCAN+rVV10", "starting_structure": "a calculated one from the Open Quantum Materials Database"}, "ground_state": {"method": "r²SCAN+rVV10", "program": "dft", "energy_above_hull_meV_per_atom": 55, "magnetic_order": "none"}, "notes_on_the_results": {"notes": ["Without the coupling, neither edge is a threefold level that lies clear of the other bands, so no split-off energy is given.", "Spins at the valence edge: the band's two branches lie 181 meV apart. The edge lies 0.169 Å⁻¹ from Γ, where time reversal makes them meet, and 289 meV higher than the band there. That is more than the splitting, so the edge has been moved by something else, and no Rashba coefficient describes it. Close to Γ the band's branches part by 2αk, with α of 1.15 eV Å across [0 0 1] and next to nothing along it, which doesn't count as the edge's.", "Spins at the conduction edge: the band's two branches lie 35 meV apart. The edge lies 0.035 Å⁻¹ from L, where time reversal makes them meet, and 12 meV lower than the band there. Near L they part by 2αk, with a linear coefficient α of 0.79 eV Å roughly across [2 1 0] and next to nothing along it. The spins circle round the point at right angles to k, in Rashba's pattern. Their component along any one axis makes up at most 54% of their squared length, with each direction of k weighted by its splitting squared. The points that are equivalent to it, or nearly, have other axes, and over them all the share is 39%."]}, "run_times": {"this_property": ["r²SCAN single point, 2 runs (6 atoms): 3 s (72 k-points) and 5 s (243 k-points) on 4 vCPUs (AMD EPYC).", "r²SCAN single point with band energies, 3 runs (6 atoms, 192 k-points): from 5 s (bands at 15 k-points) to 13 s (bands at 124 k-points) on 4 vCPUs (AMD EPYC), summing to 25 s.", "r²SCAN+SOC single point with band energies (6 atoms, 144 k-points, with a search for the band edges): 85 s on 16 vCPUs (AMD EPYC).", "Together these used 25 vCPU-minutes."]}}